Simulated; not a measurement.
{"formula": "Cs2InAcBr6", "space_group": "P2_1/c", "property": "electric field gradients and quadrupole couplings", "method": {"name": "r²SCAN+rVV10", "program": "dft", "known_error": "In our tests on 74 crystals, 83 quadrupole couplings of various elements lay typically 10% from the measured ones, and within 25% four times in five, though small ones can be far off."}, "notes": ["The gradients are for atoms at rest. Vzz is the tensor's principal value of largest size. A coupling is the size of eQVzz/h, for the isotope's tabulated quadrupole moment Q (Stone, IAEA, INDC(NDS)-0833, 2021). A site's number counts its element's sites in the structure's order.", "Spin–orbit coupling is left out, which can move the gradients at and beside In. In our tests it moved some heavy elements' by next to nothing, and Bi's in Bi₂Se₃ by over half.", "We haven't compared a gradient at Ac with measurement, so the known error doesn't cover it.", "The remaining notes are on the crystal's structure and ground state.", "The gap of a halide in r²SCAN+rVV10 is typically 25 to 35% too narrow, by our tests."], "structure": {"cell": {"a": 7.78, "b": 8.98, "c": 14.005, "beta": 121.44}, "sites": [["Cs", "4e", 0.2078, 0.0913, 0.7536], ["In", "2a", 0, 0, 0], ["Ac", "2d", 0.5, 0, 0.5], ["Br", "4e", 0.1297, 0.1725, 0.4548], ["Br", "4e", 0.2864, 0.7028, 0.4505], ["Br", "4e", 0.3569, 0.0277, 0.2548]], "relaxed_in": "r²SCAN+rVV10", "starting_structure": "a calculated one from the Alexandria database"}, "values": {"sites": {"Cs": {"Vzz_1e21_V_per_m2": -2.28, "asymmetry": 0.59, "isotope": "133Cs", "quadrupole_coupling_size_MHz": 0.189, "highest_NQR_line_MHz": 0.039}, "In": {"Vzz_1e21_V_per_m2": 1.78, "asymmetry": 0.14, "isotope": "115In", "quadrupole_coupling_size_MHz": 33.3, "highest_NQR_line_MHz": 5.54}, "Ac": {"Vzz_1e21_V_per_m2": 5.77, "asymmetry": 0.48}, "Br1": {"Vzz_1e21_V_per_m2": 6.42, "asymmetry": 0.27, "Vzz_axis": "at 24° to its shortest bond (to Ac)", "isotope": "79Br", "quadrupole_coupling_size_MHz": 47.9, "highest_NQR_line_MHz": 24.3}, "Br2": {"Vzz_1e21_V_per_m2": 6.88, "asymmetry": 0.33, "Vzz_axis": "towards a neighbouring Ac", "isotope": "79Br", "quadrupole_coupling_size_MHz": 51.4, "highest_NQR_line_MHz": 26.1}, "Br3": {"Vzz_1e21_V_per_m2": 6.66, "asymmetry": 0.54, "Vzz_axis": "at 18° to its shortest bond (to Ac)", "isotope": "79Br", "quadrupole_coupling_size_MHz": 49.7, "highest_NQR_line_MHz": 26.0}}}, "ground_state": {"method": "r²SCAN+rVV10", "program": "dft", "energy_above_hull_meV_per_atom": 67, "magnetic_order": "none"}, "notes_on_the_results": {"notes": ["By Löwdin's projections, Br1's p orbital along the axis of Vzz holds 1.74 electrons, and the two across it 1.82 each on average; Br2's p orbital along the axis of Vzz holds 1.73 electrons, and the two across it 1.82 each on average; Br3's p orbital along the axis of Vzz holds 1.73 electrons, and the two across it 1.82 each on average. These counts move charge from anions to cations, so they compare only between sites with like neighbours, and to about 0.03 electron. In our tests an imbalance of under 0.2 electron followed the gradient poorly."]}, "run_times": {"this_property": ["r²SCAN+rVV10 single point with electric field gradients (20 atoms, 48 k-points): 33 s on 16 vCPUs (Intel Xeon).", "r²SCAN+rVV10 single point (20 atoms, 48 k-points): 46 s on 16 vCPUs (Intel Xeon).", "Together these used 21 vCPU-minutes."]}}